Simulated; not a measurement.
{"formula": "In5Te3", "space_group": "Cmcm", "property": "electric field gradients and quadrupole couplings", "method": {"name": "r²SCAN+rVV10", "program": "dft", "known_error": "In our tests on 74 crystals, 83 quadrupole couplings of various elements lay typically 10% from the measured ones, and within 25% four times in five, though small ones can be far off."}, "notes": ["The gradients are for atoms at rest. Vzz is the tensor's principal value of largest size. A coupling is the size of eQVzz/h, for the isotope's tabulated quadrupole moment Q (Stone, IAEA, INDC(NDS)-0833, 2021). A site's number counts its element's sites in the structure's order.", "Spin–orbit coupling is left out, which can move the gradients at and beside In and Te. In our tests it moved some heavy elements' by next to nothing, and Bi's in Bi₂Se₃ by over half."], "caution": "Some of these results are doubtful; see the notes after them.", "values": {"sites": {"In1": {"Vzz_1e21_V_per_m2": -4.01, "asymmetry": 0.46, "Vzz_axis": "along b (towards a neighbouring Te)", "isotope": "115In", "quadrupole_coupling_size_MHz": 74.9, "highest_NQR_line_MHz": 12.3}, "In2": {"Vzz_1e21_V_per_m2": -9.2, "asymmetry": 0.25, "Vzz_axis": "towards a neighbouring Te", "isotope": "115In", "quadrupole_coupling_size_MHz": 172, "highest_NQR_line_MHz": 28.5}, "In3": {"Vzz_1e21_V_per_m2": -3.93, "asymmetry": 0.76, "Vzz_axis": "towards a neighbouring Te", "isotope": "115In", "quadrupole_coupling_size_MHz": 73.4, "highest_NQR_line_MHz": 11.7}, "Te1": {"Vzz_1e21_V_per_m2": -5.86, "asymmetry": 0.04}, "Te2": {"Vzz_1e21_V_per_m2": 14.4, "asymmetry": 0.48}}}, "structure": {"cell": {"a": 11.275, "b": 8.749, "c": 9.596}, "sites": [["In", "4c", 0, 0.0145, 0.25], ["In", "8f", 0, 0.2959, 0.5654], ["In", "8g", 0.2389, 0.7489, 0.25], ["Te", "4c", 0, 0.362, 0.25], ["Te", "8e", 0.2001, 0, 0]], "relaxed_in": "r²SCAN+rVV10", "starting_structure": "a calculated one from the Alexandria database"}, "ground_state": {"method": "r²SCAN+rVV10", "program": "dft", "energy_above_hull_meV_per_atom": 114, "magnetic_order": "none"}, "notes_on_the_results": {"notes": ["By Löwdin's projections, In1's p orbital along the axis of Vzz holds 0.51 electrons, and the two across it 0.48 each on average; In2's p orbital along the axis of Vzz holds 0.53 electrons, and the two across it 0.42 each on average; In3's p orbital along the axis of Vzz holds 0.52 electrons, and the two across it 0.48 each on average. These counts move charge from anions to cations, so they compare only between sites with like neighbours, and to about 0.03 electron. In our tests an imbalance of under 0.2 electron followed the gradient poorly.", "At Te1 and Te2, a coarser mesh of k-points may change the gradient by up to a quarter, or by 0.04 × 10²¹ V/m² where it is small.", "The remaining notes are on the crystal's structure and ground state.", "Another structure of this formula, one built by analogy in space group I4/mcm, lies 34 meV per atom below the crystal."]}, "run_times": {"this_property": ["r²SCAN+rVV10 single point with electric field gradients, 2 runs (16 atoms): 18 s (192 k-points) and 23 s (432 k-points) on 16 vCPUs (AMD EPYC).", "r²SCAN+rVV10 single point (16 atoms, 192 k-points): 26 s on 16 vCPUs (AMD EPYC).", "Together these used 18 vCPU-minutes."]}}